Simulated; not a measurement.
{"formula": "Y2PdCu3", "space_group": "Pmm2", "property": "plasma frequency and Fermi velocity", "method": {"name": "r²SCAN", "program": "The DFT code and BoltzTraP2 26.3.1", "known_error": "In our tests on 28 metals, its plasma frequencies missed the measured ones by 13% in the median and were mostly too high, most of all in the magnets Fe and FeSn, at 1.7 and 2.6 times the measured."}, "notes": ["BoltzTraP2 interpolated the bands from 2034 irreducible k-points. The sums over the Fermi surface are at 300 K, without spin–orbit coupling. The plasma frequency is Drude's, unscreened. All electrons are taken to have one mean free path λ, which isn't calculated. Correlations that make electrons heavier are left out."], "values": {"plasma_frequency_eV": 4.87, "rms_fermi_velocity_1e5_m_per_s": 5.35, "resistivity_times_mean_free_path_1e-16_ohm_m2": 12.2, "lowest_plasma_frequency_eV": 3.91, "highest_plasma_frequency_eV": 5.29, "resistivity_times_mean_free_path_along_best_axis_1e-16_ohm_m2": 10.4, "resistivity_times_mean_free_path_along_worst_axis_1e-16_ohm_m2": 16.8}, "structure": {"cell": {"a": 3.583, "b": 4.243, "c": 7.378}, "sites": [["Y", "1a", 0, 0, 0], ["Y", "1b", 0, 0.5, 0.4958], ["Pd", "1c", 0.5, 0, 0.3345], ["Cu", "1c", 0.5, 0, 0.6761], ["Cu", "1d", 0.5, 0.5, 0.1516], ["Cu", "1d", 0.5, 0.5, 0.8275]], "relaxed_in": "r²SCAN", "starting_structure": "a calculated one from the Alexandria database"}, "ground_state": {"method": "r²SCAN", "program": "dft", "energy_above_hull_meV_per_atom": 47, "magnetic_order": "none"}, "notes_on_the_results": {"notes": ["The plasma frequency is 5.29 eV along b, 5.28 along c and 3.91 along a, with a root mean square of 4.87. On their own k-mesh, these sums have 0.59 states per eV and atom at the Fermi level.", "The resistivity times λ is 10.4 × 10⁻¹⁶ Ω m² along b, 11.0 along c and 16.8 along a, with a harmonic mean of 12.2."]}, "run_times": {"this_property": ["r²SCAN single point with band energies (6 atoms, 392 k-points, bands at 132 k-points): 42 s on 4 vCPUs (Intel Xeon).", "r²SCAN single point with band energies, 7 runs (6 atoms, 392 k-points): from 12 s (bands at 294 k-points) to 29 s (bands at 320 k-points) on 16 vCPUs (Intel Xeon), summing to 2.2 min.", "BoltzTraP2, band interpolation and Boltzmann transport, 4 runs (6 atoms): from 9 s (6 bands, 132 irreducible k-points) to 25 s (7 bands, 2,034 irreducible k-points) on 4 vCPUs (Intel Xeon), summing to 56 s.", "Together these used 43 vCPU-minutes."]}}